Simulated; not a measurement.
{"subject": "Diffusion of one Pt adatom on Au(100)", "series": ["Adatoms on Au(100), in which the adatom changes", "Pt adatoms on metals' fcc (100) faces, in which the substrate's metal changes"], "substrate": "The cell has Au₈₀ and one adatom, in 11.60 × 11.60 Å at 90°, and is 23.7 Å high. It was cut from the fcc crystal (a = 4.101 Å in r²SCAN+rVV10), with close-packed rows along x, and its lowest 32 atoms are held. The clean slab was relaxed in each semilocal method, also from one random shake, which found nothing lower by over 0.02 eV. No other reconstruction was tried, whatever the real face does.", "method": {"r²SCAN+rVV10": "Plane-wave PAW in the DFT code, with a cutoff of 570 eV (the middle of a smooth one), 3 × 3 k-points centred on Γ, Gaussian smearing of 0.15 eV extrapolated to zero, and a dipole correction. Sites and saddles were run without spin, unless a test of each found a lower magnetic state. Each site and saddle is converged to 0.03 eV/Å on DFT's own forces, and each saddle's DFT curvature along its path is negative or nearly zero, unless a doubt says otherwise. Forces had an SCF tolerance of 1e-6 eV an atom, which is looser than the default. Each energy had the default, and the program's search for lower electronic states.", "PBEsol": "Converged in the same way at its own lattice constant (-0.4%), with a cutoff of 420 eV. Its points began at r²SCAN+rVV10's, and it had no search of its own for other sites or paths.", "RPBE": "Converged in the same way at its own lattice constant (+2.4%), with a cutoff of 420 eV. Its points began at r²SCAN+rVV10's, and it had no search of its own for other sites or paths.", "search": "The learned potential PET-MAD-S v1.6.0, corrected to this case's 14 r²SCAN+rVV10 points, proposed the structures. From 5 unlike places it found 1 site and traced 1 path between sites, and 2 exchanges with one surface atom, of which DFT followed the lowest if it came within about 0.6 eV of the hops. Every energy here is DFT's, but which sites a saddle joins, and the stability of each point in other directions, rest on that corrected potential.", "left_out": "The energies have no zero-point or thermal part, and no spin–orbit coupling. The cell is neutral, and the surface has no defects but those named."}, "known_errors": ["Against 87 measured barriers on flat faces, mostly of metals, r²SCAN+rVV10's median error is 26% (0.08 eV), more often too high than too low, which misses our mark of 20%. Between cases that share an adatom or a substrate and differ by over 0.1 eV, it has the right order in 169 of 186 pairs, with a mean error of 47% of the mean difference. The measurements have errors too, and those of different laboratories sometimes differ severalfold. On the 67 that all three have, the median errors are 25% in r²SCAN+rVV10, 26% in PBEsol and 19% in RPBE.", "Against 26 measured adsorption energies of metal atoms, nearly all on metals, r²SCAN+rVV10's median error is 26% (0.53 eV; always guessing the measured median gives 15%), and it binds too strongly in 21. That misses our mark of 10%.", "A harder search from other starts, begun on another potential, was made for 24 random cases of this sort. It changed none of 31 barriers by over 0.03 eV, and 2 more had a value in only one of the searches. Rearranged structures are only met by chance, and it met one over 0.1 eV below the usual search's lowest in 1 of those cases. In one its lowest site was 1.6 eV (20%) higher.", "In 15 random cases on flat metals, two more layers with a finer k-mesh and more vacuum changed barriers by a mean of 0.01 eV (2% of their mean size) and at most 0.03 eV, and adsorption energies by a mean of 0.04 eV (1% or less of their mean size) and at most 0.14 eV. In 1 case the larger cell gave no barrier. In one more the two cells' lowest sites were unlike structures, 2.8 eV apart.", "In 11 random cases on flat metals, a wider cell changed barriers by a mean of 0.01 eV (3% of their mean size) and at most 0.07 eV, and adsorption energies by a mean of 0.04 eV (1% of their mean size) and at most 0.11 eV. In one more the two cells' lowest sites were unlike structures, 1.1 eV apart."], "meanings": "An adsorption energy is from the clean slab and the free atom, and is negative where the atom binds. A barrier for hopping is the highest saddle on the lowest route that was found from the adatom's lowest site to a copy of it, less that site's energy. A structure counts as rearranged, and not as a site, if an atom of the slab has left its place, or if the adatom lies over 2 Å below where it would touch the slab from above (by covalent radii). In an exchange the adatom takes a surface atom's place, and that atom becomes the adatom. Its barrier also counts from the lowest site.", "energies_eV": {"barrier for hopping, in the easiest direction": {"r²SCAN+rVV10": 1.267, "PBEsol": 1.299, "RPBE": 1.087}, "barrier for exchange with a surface atom": {"r²SCAN+rVV10": 0.201, "PBEsol": 0.25, "RPBE": 0.135}, "adsorption energy": {"r²SCAN+rVV10": -4.899, "PBEsol": -5.169, "RPBE": -3.859}}, "agreement_between_methods": ["The barrier for hopping spans 0.212 eV among these 3 methods, or 17% of their mean size.", "The adsorption energy spans 1.310 eV among these 3 methods, or 28% of their mean size.", "Of the easiest hop and exchange, exchange is lower in r²SCAN+rVV10, PBEsol and RPBE.", "They agree on the sign of each energy that more than one of them gives."], "rates_per_second": {"about": "At 25, 100, 250 and 400 °C, for crossing one copy of that saddle from the site that its barrier counts from, by transition-state theory with no tunnelling or recrossing. Every method takes r²SCAN+rVV10's prefactors, which treat the adatom alone, on a held slab, as a quantum harmonic oscillator. The prefactors haven't been checked against measurements, and an error of 0.1 eV in a barrier changes a rate 49-fold at 25 °C and 5.6-fold at 400 °C.", "hopping, in the easiest direction": {"prefactor": "2.5e12, 2.5e12, 2.5e12, 2.5e12 (from vibrations of 3.2, 3.2 and 3.2 THz at the site, and 3.4 and 4.0 THz across the saddle)", "r²SCAN+rVV10": "9.4e-10, 1.9e-5, 1.5e0, 8.0e2", "PBEsol": "2.7e-10, 7.0e-6, 7.5e-1, 4.6e2", "RPBE": "1.0e-6, 5.1e-3, 8.3e1, 1.8e4", "fastest_over_slowest": "3.8e3, 7.3e2, 1.1e2, 39"}, "exchange with a surface atom": {"prefactor": "2.5e12, 2.5e12, 2.5e12, 2.5e12 (assumed to be that for hopping in the easiest direction, so these rates may be tenfold off or more)", "note": "The barrier is under 3 kT from 250 °C in RPBE. The motion is then no longer by separate hops, and the rate is only a scale.", "r²SCAN+rVV10": "9.9e8, 4.7e9, 2.8e10, 7.7e10", "PBEsol": "1.5e8, 1.0e9, 9.6e9, 3.3e10", "RPBE": "1.3e10, 3.7e10, 1.2e11, 2.4e11", "fastest_over_slowest": "88, 36, 13, 7.3"}}, "routes_in_r²SCAN+rVV10": {"barrier for hopping, in the easiest direction": "Routes of this height span the whole plane. On the corrected potential one of them has 1 move, of 2.9 Å, and advances by (0.0, -2.9) Å.", "barrier for exchange with a surface atom": "On the corrected potential the Au atom that is pushed out ends 4.0 Å from where the adatom was."}, "sites_and_saddles_in_r²SCAN+rVV10": {"lowest site": {"place": "a fourfold hollow", "nearest_neighbours_A": "4 Au at 2.63", "height_over_the_clean_slab's_outermost_atom_A": 1.4, "most_displaced_atom_of_the_slab": "Au, by 0.20 Å", "adatom's_Bader_charge_e": -0.16, "adatom's_Hirshfeld_moment_muB": 0.0, "change_in_the_work_function_eV": 0.01, "atoms_around_the_adatom_A": "Pt 0.00 0.00 0.00; Au -1.59 -1.59 -1.36; Au -1.59 1.59 -1.36; Au 1.59 1.59 -1.36; Au 1.59 -1.59 -1.36; Au 0.00 0.00 -3.31"}, "saddle of the hop": {"energy_over_the_lowest_site_eV": 1.267, "place": "a bridge", "nearest_neighbours_A": "2 Au at 2.52", "height_over_the_clean_slab's_outermost_atom_A": 1.82, "most_displaced_atom_of_the_slab": "Au, by 0.25 Å", "adatom's_Bader_charge_e": -0.16, "adatom's_Hirshfeld_moment_muB": 0.0, "change_in_the_work_function_eV": -0.03, "adatom's_rough_share_of_the_motion_along_the_path": 0.89, "atoms_around_the_adatom_A": "Pt 0.00 0.00 0.00; Au -1.70 0.00 -1.86; Au 1.70 0.00 -1.86; Au -1.44 -2.88 -1.77; Au -1.44 2.88 -1.77; Au 1.44 2.88 -1.77; Au 1.44 -2.89 -1.77; Au 0.00 1.43 -3.82; Au 0.00 -1.43 -3.82"}, "saddle of the exchange": {"energy_over_the_lowest_site_eV": 0.201, "nearest_neighbours_A": "1 Au at 2.57, 2 Au at 2.58, 1 Au at 2.70, 1 Au at 2.74", "height_over_the_clean_slab's_outermost_atom_A": 0.87, "most_displaced_atom_of_the_slab": "Au, by 1.14 Å, with its neighbours 1 Pt at 2.57, 2 Au at 2.64, 1 Au at 2.82, 1 Au at 3.03 Å", "adatom's_Bader_charge_e": -0.16, "adatom's_Hirshfeld_moment_muB": 0.0, "change_in_the_work_function_eV": 0.1, "adatom's_rough_share_of_the_motion_along_the_path": 0.35, "atoms_around_the_adatom_A": "Pt 0.00 0.00 0.00; Au -1.81 -1.81 -0.25; Au -1.43 1.99 -0.82; Au 1.99 -1.43 -0.82; Au 1.82 1.82 -0.80; Au 0.25 0.25 -2.71; Au -2.60 0.32 -2.83; Au 0.32 -2.60 -2.83"}, "end of the exchange": {"nearest_neighbours_A": "1 Au at 2.66, 1 Au at 2.73, 2 Au at 2.79, 1 Au at 2.80, 2 Au at 2.81, 2 Au at 3.08", "height_over_the_clean_slab's_outermost_atom_A": -0.17, "most_displaced_atom_of_the_slab": "Au, by 2.49 Å, with its neighbours 1 Pt at 2.66, 2 Au at 2.69, 1 Au at 2.72 Å", "place": "in the place of the atom that it pushed out", "adatom's_Bader_charge_e": -0.13, "adatom's_Hirshfeld_moment_muB": 0.0, "change_in_the_work_function_eV": -0.03, "atoms_around_the_adatom_A": "Pt 0.00 0.00 0.00; Au -1.45 -1.45 1.70; Au 1.39 1.39 -1.89; Au -1.53 1.39 -1.88; Au 1.39 -1.53 -1.88; Au -1.52 -1.52 -1.80; Au -0.06 2.81 0.16; Au 2.81 -0.06 0.16; Au -3.07 0.09 0.20; Au 0.09 -3.07 0.20; Au -0.07 -0.07 -3.92; Au 2.84 2.84 0.17; Au -2.98 2.90 0.17; Au 2.91 -2.98 0.17"}}, "clean_surface": {"work_function_eV": {"r²SCAN+rVV10": 5.12, "PBEsol": 5.16, "RPBE": 4.89}, "top_layer's_d_band_centre_from_the_Fermi_level_eV": {"r²SCAN+rVV10": {"Au": -3.55}}}, "free_atom": {"moment_muB": {"r²SCAN+rVV10": 2.0, "PBEsol": 2.0, "RPBE": 2.0}, "has_fractional_occupations_in": ["PBEsol"]}, "run_times": ["r²SCAN+rVV10 relaxation of a bulk metal in the DFT code (1 atoms): 8 s on 8 vCPUs (AMD EPYC).", "r²SCAN+rVV10 relaxation of a clean slab (80 atoms): 464 s on 16 vCPUs (AMD EPYC).", "search for sites and paths on the learned potential PET-MAD-S v1.6.0 (81 atoms): 124 s on 8 vCPUs (Intel Xeon).", "r²SCAN+rVV10 single points that steer the search in the DFT code, 4 runs (81 atoms): 12 to 28 s each on one H100.", "search for sites and paths on the learned potential PET-MAD-S v1.6.0, corrected to the DFT points so far, 3 runs (81 atoms): 202 to 270 s each on 8 vCPUs (AMD EPYC, Intel Xeon).", "r²SCAN+rVV10 points that settle a minimum, and its search for lower states, in the DFT code, 2 runs (81 atoms): 52 to 53 s each on one H100.", "r²SCAN+rVV10 points that settle a saddle, and its search for lower states, in the DFT code, 2 runs (81 atoms): 59 to 61 s each on one H100.", "r²SCAN+rVV10 single point of a clean slab, with the search for lower states, in the DFT code (80 atoms): 36 s on one H100.", "r²SCAN+rVV10 states of a free atom in the DFT code (1 atoms): 323 s on 8 vCPUs (AMD EPYC).", "r²SCAN+rVV10 single points for the adatom's vibrations in the DFT code, 2 runs (81 atoms): 31 s each on one H100.", "PBEsol relaxation of a bulk metal in the DFT code (1 atoms): 7 s on 8 vCPUs (AMD EPYC).", "PBEsol relaxation of a clean slab, 2 runs (80 atoms): 29 to 380 s each on 16 vCPUs (AMD EPYC, Intel Xeon).", "PBEsol single point of a clean slab, with the search for lower states, in the DFT code (80 atoms): 315 s on 16 vCPUs (Intel Xeon).", "PBEsol states of a free atom in the DFT code (1 atoms): 16 s on 8 vCPUs (AMD EPYC).", "PBEsol points that settle a minimum, and its search for lower states, in the DFT code (81 atoms): 38 s on one H100.", "PBEsol points that settle a saddle, and its search for lower states, in the DFT code, 2 runs (81 atoms): 34 to 44 s each on one H100.", "RPBE relaxation of a bulk metal in the DFT code (1 atoms): 7 s on 8 vCPUs (AMD EPYC).", "RPBE relaxation of a clean slab, 2 runs (80 atoms): 28 to 1,158 s each on 16 vCPUs (AMD EPYC, Intel Xeon).", "RPBE single point of a clean slab, with the search for lower states, in the DFT code (80 atoms): 595 s on 16 vCPUs (Intel Xeon).", "RPBE states of a free atom in the DFT code (1 atoms): 24 s on 8 vCPUs (AMD EPYC).", "RPBE points that settle a minimum, and its search for lower states, in the DFT code (81 atoms): 33 s on one H100.", "RPBE points that settle a saddle, and its search for lower states, in the DFT code, 2 runs (81 atoms): 38 to 47 s each on one H100."]}